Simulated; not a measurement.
{"material": "amorphous SiO₂/largely crystalline HfO₂ with an oxide layer of Mo", "family": "dipole layers between amorphous silica and largely crystalline hafnia", "design": {"dopant": "Mo", "codopant": null, "share": 50}, "added_cations_1e14_per_cm2": {"Mo": 7.26}, "method": "Learned potentials made this structure. NEP89 quenched the two films, and PET-MAD relaxed them, and then, with every mass set to 25 u, melted the middle of the stack at 5000 K, held it at 3200 K for 4.5 ps, cooled it to 1400 K in 9 ps and then to 100 K, and relaxed it. r²SCAN at 500 eV (PAW, Γ point, dipole correction) then relaxed it for up to 12 steps, towards 0.12 eV/Å. Atoms tagged 0 stayed where the potentials put them, and those tagged 2 moved as one body. The undoped stacks' and crystalline oxides' values were calculated beforehand in the DFT code, with the same PAW files. A threshold shift is the vacuum step of a blank, which is the same stack with a layer of HfO₂, less this stack's.", "check_against_measurements": "This method missed its check: for six elements, differences between mean shifts were 0.32 V off, where 0.25 was allowed and predicting no change gives 0.44. That supports a large change's direction, and not its size. The other quantities are unchecked. No measured shift was compared for Mo.", "limits": "There is no silicon channel, gate metal or fixed charge, and the layer was put at the interface by hand. The potentials have no explicit long-range electrostatics. PET-MAD's energies favour large dipoles more than r²SCAN's do, so it probably exaggerates differences between layers. The slab's free faces can set its gap. The melt's height is fixed by an assumed volume for each oxide, which the added thickness mostly repeats.", "note": "This is one small glass. Its step scatters from glass to glass by 0.6 to 1.2 V, depending on the layer, so only the mean of many is a prediction. A state's shares are as the DFT code divides it among the atoms, and another division would give other shares.", "zero_of_the_shifts": "The blank only adds HfO₂ to HfO₂, which should shift nothing, yet its vacuum step lies 0.26 ± 0.05 V from that of the stack with no layer, for an unknown cause. So the zero of these shifts is unsure by about that much, and those from the blank were mostly more negative than the measured ones. This layer's mean shift is negative from the blank and positive from the stack with no layer, so the calculation doesn't show which way it moves a threshold.", "threshold_shift_of_all_cells_V": {"mean": -0.252, "standard_error": 0.083, "cells": 124, "mean_from_the_stack_with_no_layer": 0.008}, "r2SCAN": {"vacuum_step_hafnia_less_silica_eV": -1.306, "slab_gap_eV": 2.71, "highest_filled_state_shares": {"O": 0.95, "Si": 0.0, "Hf": 0.05, "Mo": 0.0}, "lowest_empty_state_shares": {"O": 0.4, "Si": 0.01, "Hf": 0.01, "Mo": 0.58}, "threshold_shift_V": -0.312, "largest_force_left_eV_per_angstrom": 0.094, "dopants": {"Mo": {"effective_coordination_number": 3.85, "oxygen_bond_angstrom": 1.77, "share_of_its_oxygens_on_Si": 0.14, "share_of_its_oxygens_on_Hf": 0.31}}, "Si_O_Si_bridges": 46, "oxygens_on_one_Si": 4, "O_O_bonds": 0}, "structure_from_the_learned_potentials": {"cell_angstrom": [10.5, 10.5, 31.0], "elements": "O O O O Si O Si O O O O O Si O O Si Si Si O Si Si O O O Si O Si O O Si O O O Si O O O O O Si Si O O Si O O O O O Si Si O O O O O O Si Si O Si O O O Si Si O O Si O O Si O O Hf Hf O O O O O O O O O Hf Hf O Hf O Hf Hf Hf Hf O O Hf O Hf O O O O O O O O Hf Hf O Hf Hf Hf O O O Hf O O O O O O Hf O Hf O O O O O O Hf Hf O O O Hf O O O O Hf Hf O O O Mo O O Mo Mo Mo O O O O O O O O O Mo O O O O Mo O O O O O O Mo Mo", "tags": "10110000110111101011100100001110110111110001000101110100000011100101001011211212112221121211122221221211121222221122222121121111121221211112221211111111111111111111111111111111", "positions_angstrom": [[4.595, 7.532, 10.527], [8.443, 6.073, 7.873], [6.326, 5.352, 12.412], [5.154, 9.931, 11.735], [9.724, 2.888, 8.355], [2.887, 0.908, 8.059], [4.263, 3.494, 7.027], [10.034, 6.24, 5.863], [0.8, 9.439, 10.129], [4.352, 1.718, 12.854], [4.219, 4.968, 6.36], [9.968, 6.563, 10.224], [3.679, 1.726, 9.219], [3.299, 5.165, 10.574], [1.103, 5.494, 12.136], [7.697, 0.242, 5.884], [2.87, 1.882, 12.192], [8.454, 5.959, 6.24], [6.994, 1.403, 11.247], [2.611, 4.914, 12.044], [5.202, 6.034, 13.376], [3.634, 6.554, 8.222], [2.22, 6.694, 6.058], [6.642, 4.15, 17.056], [1.938, 1.7, 6.973], [7.77, 4.581, 5.65], [6.352, 8.117, 6.144], [4.83, 7.526, 6.0], [7.732, 5.315, 10.205], [5.984, 0.308, 10.66], [8.28, 3.504, 11.914], [3.028, 2.708, 6.271], [8.922, 8.783, 8.984], [9.041, 5.616, 9.289], [8.655, 2.882, 7.167], [9.077, 2.085, 9.651], [5.093, 7.652, 13.099], [9.586, 5.504, 18.125], [1.819, 0.833, 12.846], [8.462, 2.077, 11.17], [7.491, 9.409, 8.527], [9.236, 10.458, 5.441], [0.541, 7.594, 7.958], [1.547, 8.466, 11.201], [6.641, 9.567, 5.412], [3.904, 3.24, 8.619], [10.012, 4.357, 8.989], [6.821, 9.679, 9.922], [6.643, 8.289, 7.727], [3.447, 6.605, 9.818], [7.785, 5.039, 11.81], [2.867, 8.882, 12.038], [7.672, 0.173, 7.518], [0.382, 7.937, 12.206], [0.144, 10.117, 7.726], [0.609, 8.67, 5.557], [5.844, 3.1, 6.856], [0.024, 8.908, 8.806], [0.727, 7.261, 6.358], [7.322, 1.73, 5.332], [10.341, 6.454, 11.818], [2.86, 1.667, 10.595], [2.056, 7.314, 10.186], [1.306, 0.767, 5.801], [0.179, 10.134, 6.095], [4.451, 8.485, 11.854], [0.671, 2.4, 7.774], [8.958, 5.954, 12.511], [3.73, 6.478, 6.624], [7.495, 7.1, 5.598], [5.087, 1.022, 9.528], [7.357, 3.101, 6.239], [7.714, 4.039, 20.444], [2.169, 1.951, 21.81], [7.31, 7.224, 25.24], [1.06, 3.676, 21.525], [2.197, 5.543, 21.528], [8.458, 1.974, 25.668], [4.109, 7.059, 16.104], [8.784, 3.725, 23.855], [7.41, 1.901, 21.735], [2.153, 8.803, 21.381], [3.207, 5.47, 25.665], [0.81, 3.721, 23.662], [0.771, 8.973, 25.62], [1.036, 0.2, 21.509], [8.886, 1.992, 20.338], [8.459, 8.972, 25.668], [6.147, 3.602, 21.565], [6.058, 3.726, 23.655], [3.709, 9.205, 20.058], [3.544, 1.965, 20.242], [0.996, 7.192, 21.595], [7.31, 3.724, 25.241], [3.213, 8.977, 25.664], [6.017, 8.975, 25.609], [4.649, 8.976, 24.134], [3.531, 2.019, 18.067], [9.901, 8.974, 24.146], [3.212, 1.974, 25.664], [3.085, 2.18, 15.257], [3.529, 3.724, 23.847], [8.314, 8.823, 18.25], [6.483, 6.692, 17.575], [5.67, 2.334, 15.558], [3.534, 7.225, 23.855], [9.469, 1.217, 12.104], [4.649, 1.976, 24.134], [7.313, 0.223, 25.241], [0.768, 1.976, 25.622], [9.901, 1.975, 24.147], [2.063, 3.723, 25.244], [6.256, 0.214, 21.498], [10.039, 0.199, 20.16], [8.782, 7.227, 23.849], [6.012, 5.475, 25.612], [2.063, 7.224, 25.245], [6.06, 7.223, 23.653], [0.812, 7.227, 23.661], [5.22, 5.464, 21.922], [3.532, 0.227, 23.848], [1.909, 6.056, 18.779], [1.391, 0.689, 16.892], [2.067, 0.224, 25.246], [8.536, 2.451, 18.302], [5.968, 7.389, 21.438], [4.88, 3.647, 20.027], [10.159, 1.979, 22.009], [4.87, 1.949, 21.992], [0.765, 5.478, 25.613], [7.599, 0.214, 19.868], [8.455, 5.477, 25.664], [4.646, 5.474, 24.136], [3.582, 5.256, 19.946], [6.017, 1.977, 25.608], [4.822, 9.101, 21.969], [10.109, 5.463, 21.967], [9.09, 5.47, 20.134], [10.178, 8.963, 22.057], [8.785, 0.224, 23.855], [0.811, 0.223, 23.665], [6.06, 0.223, 23.655], [8.864, 8.938, 20.432], [9.897, 5.477, 24.14], [4.903, 0.41, 19.951], [2.376, 3.379, 12.41], [5.714, 5.628, 14.864], [2.289, 2.114, 16.805], [5.798, 9.013, 16.894], [6.482, 0.358, 14.03], [0.114, 1.134, 13.581], [5.053, 1.1, 14.491], [6.741, 9.599, 18.216], [0.252, 2.551, 14.496], [4.147, 10.196, 15.278], [1.183, 3.616, 17.182], [5.909, 8.718, 19.582], [10.165, 10.374, 14.595], [4.215, 5.14, 17.888], [3.284, 8.942, 18.073], [0.933, 6.212, 16.132], [3.694, 5.494, 13.109], [3.509, 8.712, 16.312], [10.201, 7.342, 20.074], [4.205, 7.157, 20.262], [2.367, 0.291, 19.957], [6.67, 0.841, 17.442], [7.405, 2.46, 16.93], [2.344, 3.608, 19.92], [7.403, 9.022, 21.824], [8.378, 2.34, 15.576], [7.668, 6.852, 20.523], [10.202, 3.638, 20.059], [1.985, 8.642, 15.636], [0.791, 5.362, 17.568], [5.495, 5.626, 16.758]]}, "structure_after_r2SCAN": {"cell_angstrom": [10.5, 10.5, 31.0], "elements": "O O O O Si O Si O O O O O Si O O Si Si Si O Si Si O O O Si O Si O O Si O O O Si O O O O O Si Si O O Si O O O O O Si Si O O O O O O Si Si O Si O O O Si Si O O Si O O Si O O Hf Hf O O O O O O O O O Hf Hf O Hf O Hf Hf Hf Hf O O Hf O Hf O O O O O O O O Hf Hf O Hf Hf Hf O O O Hf O O O O O O Hf O Hf O O O O O O Hf Hf O O O Hf O O O O Hf Hf O O O Mo O O Mo Mo Mo O O O O O O O O O Mo O O O O Mo O O O O O O Mo Mo", "tags": "10110000110111101011100100001110110111110001000101110100000011100101001011211212112221121211122221221211121222221122222121121111121221211112221211111111111111111111111111111111", "positions_angstrom": [[4.561, 7.63, 10.478], [8.443, 6.073, 7.873], [6.298, 5.405, 12.438], [5.119, 10.016, 11.719], [9.724, 2.888, 8.355], [2.887, 0.908, 8.059], [4.263, 3.494, 7.027], [10.034, 6.24, 5.863], [0.788, 9.474, 10.119], [4.309, 1.891, 12.859], [4.219, 4.968, 6.36], [9.962, 6.571, 10.221], [3.687, 1.728, 9.212], [3.296, 5.226, 10.578], [1.085, 5.572, 12.157], [7.697, 0.242, 5.884], [2.835, 1.95, 12.17], [8.454, 5.959, 6.24], [7.01, 1.413, 11.263], [2.58, 4.974, 12.032], [5.156, 6.124, 13.355], [3.634, 6.554, 8.222], [2.22, 6.694, 6.058], [6.478, 4.568, 17.081], [1.938, 1.7, 6.973], [7.77, 4.581, 5.65], [6.352, 8.117, 6.144], [4.83, 7.526, 6.0], [7.716, 5.352, 10.205], [5.996, 0.342, 10.645], [8.229, 3.552, 11.913], [3.028, 2.708, 6.271], [8.92, 8.78, 8.983], [9.036, 5.619, 9.291], [8.655, 2.882, 7.167], [9.07, 2.108, 9.664], [5.053, 7.723, 13.036], [9.283, 5.978, 18.197], [1.824, 0.901, 12.884], [8.458, 2.127, 11.182], [7.491, 9.409, 8.527], [9.236, 10.458, 5.441], [0.541, 7.594, 7.958], [1.52, 8.503, 11.194], [6.641, 9.567, 5.412], [3.904, 3.24, 8.619], [10.012, 4.357, 8.989], [6.817, 9.692, 9.922], [6.643, 8.289, 7.727], [3.429, 6.657, 9.808], [7.751, 5.092, 11.813], [2.834, 8.94, 12.022], [7.672, 0.173, 7.518], [0.341, 7.993, 12.191], [0.144, 10.117, 7.726], [0.609, 8.67, 5.557], [5.844, 3.1, 6.856], [0.024, 8.908, 8.806], [0.727, 7.261, 6.358], [7.322, 1.73, 5.332], [10.308, 6.503, 11.822], [2.871, 1.649, 10.591], [2.032, 7.35, 10.183], [1.306, 0.767, 5.801], [0.179, 10.134, 6.095], [4.417, 8.568, 11.81], [0.671, 2.4, 7.774], [8.927, 6.002, 12.512], [3.73, 6.478, 6.624], [7.495, 7.1, 5.598], [5.114, 1.059, 9.503], [7.357, 3.101, 6.239], [7.379, 4.606, 20.515], [1.844, 2.519, 21.874], [6.997, 7.8, 25.338], [0.741, 4.253, 21.606], [1.84, 6.135, 21.491], [8.144, 2.55, 25.766], [4.096, 7.52, 16.084], [8.471, 4.301, 23.953], [7.075, 2.48, 21.832], [1.83, 9.358, 21.462], [2.894, 6.046, 25.764], [0.497, 4.297, 23.761], [0.458, 9.549, 25.719], [0.724, 0.761, 21.593], [8.559, 2.554, 20.458], [8.146, 9.548, 25.767], [5.804, 4.187, 21.649], [5.745, 4.302, 23.754], [3.401, 9.739, 20.148], [3.211, 2.529, 20.304], [0.663, 7.762, 21.7], [6.997, 4.3, 25.34], [2.9, 9.553, 25.763], [5.704, 9.551, 25.708], [4.336, 9.552, 24.233], [3.167, 2.613, 18.114], [9.588, 9.55, 24.244], [2.899, 2.55, 25.762], [2.971, 2.613, 15.302], [3.216, 4.3, 23.946], [8.022, 9.391, 18.376], [6.539, 7.191, 17.401], [5.578, 2.723, 15.49], [3.22, 7.8, 23.953], [9.493, 1.327, 12.14], [4.336, 2.552, 24.233], [7.0, 0.798, 25.34], [0.455, 2.551, 25.721], [9.588, 2.551, 24.245], [1.75, 4.298, 25.343], [5.924, 0.789, 21.601], [9.721, 0.76, 20.266], [8.469, 7.803, 23.948], [5.699, 6.051, 25.71], [1.75, 7.8, 25.344], [5.746, 7.798, 23.752], [0.498, 7.803, 23.76], [4.981, 6.041, 22.081], [3.219, 0.803, 23.946], [1.668, 6.497, 18.532], [1.268, 1.041, 16.872], [1.754, 0.799, 25.345], [8.331, 2.906, 18.384], [5.653, 7.935, 21.541], [4.512, 4.243, 20.127], [9.84, 2.546, 22.108], [4.539, 2.521, 22.072], [0.452, 6.054, 25.712], [7.27, 0.764, 19.983], [8.142, 6.053, 25.763], [4.333, 6.049, 24.235], [3.199, 5.82, 19.86], [5.704, 2.553, 25.707], [4.5, 9.665, 22.05], [9.775, 6.033, 22.063], [8.775, 6.028, 20.21], [9.856, 9.528, 22.152], [8.472, 0.8, 23.954], [0.498, 0.799, 23.764], [5.747, 0.799, 23.754], [8.546, 9.489, 20.547], [9.584, 6.053, 24.239], [4.588, 0.96, 20.025], [2.28, 3.432, 12.318], [5.611, 5.876, 14.884], [2.021, 2.552, 16.761], [5.542, 9.522, 17.006], [6.319, 0.533, 14.2], [0.113, 1.185, 13.626], [4.936, 1.404, 14.561], [6.444, 10.139, 18.343], [0.231, 2.57, 14.597], [3.873, 10.612, 15.368], [0.836, 4.035, 17.084], [5.586, 9.229, 19.668], [10.137, 10.398, 14.583], [4.201, 5.774, 17.986], [3.059, 9.356, 18.15], [0.396, 6.59, 16.006], [3.666, 5.521, 13.11], [3.335, 9.108, 16.396], [9.9, 7.886, 20.153], [3.867, 7.669, 20.376], [2.059, 0.831, 20.036], [6.358, 1.374, 17.546], [7.239, 2.897, 16.986], [1.992, 4.159, 19.973], [7.078, 9.59, 21.923], [8.258, 2.687, 15.671], [7.361, 7.423, 20.621], [9.869, 4.2, 20.167], [1.826, 8.889, 15.72], [0.413, 5.779, 17.469], [5.428, 6.129, 16.756]]}, "run_times": ["melt and quench of 2 cells with the learned potential PET-MAD, 64 runs (176 atoms): 2,245 to 7,920 s each on 4 vCPUs (AMD EPYC, Intel Xeon).", "r²SCAN relaxation, 128 runs (176 atoms): 134 to 1,519 s each on 16 vCPUs (AMD EPYC, Intel Xeon).", "HSE06 single point, 4 runs (176 atoms): 613 to 1,022 s each on 16 vCPUs (AMD EPYC, Intel Xeon)."]}